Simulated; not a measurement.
{"formula": "Sr2Ge3", "space_group": "Cmcm", "property": "orbital make-up of the electronic states", "method": {"name": "r²SCAN, with Löwdin's projections of the states", "program": "our DFT code", "known_error": "In our tests on 61 crystals, our DFT code and VASP agreed within 0.05 eV on a centre and 1 point on a share nine times in ten, but another choice of orbitals often changes a share by 10 to 60% of itself, and typically moves a centre by 0.1 eV, or by 0.3 for an early metal's d and 0.7 for a metal's p."}, "notes": ["Our DFT code projects the states on free atoms' orbitals, made orthogonal by Löwdin's method, and our own script averages over energy, so counts and shares are approximate.", "A shell's centre is the mean energy of the middle 80% of its filled states, over all its element's atoms, and its marks are the means around their 10% and 90% points. Its count includes its share of the bonds, so a formally empty shell has one too.", "Energies are from the Fermi level, and states are counted down to −17 eV. A shell may have gaps between its marks, so its centre is a mean and needn't be a level. Weight in a distant band can pull a mark far out, and the centre too.", "Densities of states are of both spins, and are converged to about 5%, except beside narrow peaks and in dips. Those at the Fermi level are averaged over about 0.1 eV, so beside a steep edge they take in its tail.", "The rest of the states lies in shells that aren't named, such as most elements' outer s, or in no orbital, as between the atoms. Most metals' empty p shells aren't projected on, so their neighbours' counts and shares take in part of that weight.", "The empty d shell of Sr is projected on for the shares, and not for the counts.", "The d shell of Sr is wide enough to take in part of the neighbours' states, so its weight at the Fermi level can be too high."], "values": {"filled_shells": {"Ge 4s": {"electrons_per_atom": 1.6, "centre_eV": -8.4, "lower_mark_eV": -10.8, "upper_mark_eV": -3.3}, "Ge 4p": {"electrons_per_atom": 3.2, "centre_eV": -2.62, "lower_mark_eV": -6.9, "upper_mark_eV": -0.6}}, "states_at_the_fermi_level_per_eV_per_atom": 0.43, "mean_states_per_eV_per_atom_in_ranges_from_the_fermi_level": {"−1.5 to 0 eV": 0.42, "−0.3 to 0 eV": 0.5, "0 to 0.3 eV": 0.32, "0 to 1.5 eV": 0.46}, "shares_at_the_fermi_level_percent": {"Ge 4p": 51, "Sr 4d": 32, "Ge 4s": 14, "the rest": 4}, "states_at_the_fermi_level_per_eV_per_atom_of_its_element": {"Sr 4d": 0.34, "Ge 4s": 0.098, "Ge 4p": 0.36}}, "structure": {"cell": {"a": 4.708, "b": 27.816, "c": 4.153}, "sites": [["Sr", "4c", 0, 0.0736, 0.25], ["Sr", "4c", 0, 0.7977, 0.25], ["Ge", "4c", 0, 0.3779, 0.25], ["Ge", "4c", 0, 0.4742, 0.25], ["Ge", "4c", 0, 0.6776, 0.25]], "relaxed_in": "r²SCAN", "starting_structure": "a calculated one from the Alexandria database"}, "ground_state": {"method": "r²SCAN", "program": "our DFT code", "energy_above_hull_meV_per_atom": 58, "magnetic_order": "none"}, "notes_on_the_results": {"notes": ["Within 1.5 eV of the Fermi level the density of states, per eV and atom and averaged over about 0.1 eV, is highest (0.66) at +1.05 eV. Within 1.5 eV of the Fermi level it is lowest (0.26) at the lower end of that range."]}, "run_times": {"this_property": ["Our DFT code, r²SCAN single point with density of states, 2 runs (10 atoms, 576 k-points, 3,136-point k-mesh for the density of states): 65 to 66 s each on 16 vCPUs.", "Of these, the runs added for the analysis of the shells (methods run: r²SCAN) used 18 vCPU-minutes.", "Of these, the runs added for the analysis of the Fermi level (methods run: r²SCAN) used 17 vCPU-minutes.", "A calculation may also rest on runs that weren't added for it."]}}